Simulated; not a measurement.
{"formula": "NbFe6Al6", "space_group": "Immm", "property": "magnetic moments under pressure", "method": {"name": "r²SCAN, from cells of slightly less and more volume with the shape and atoms relaxed, at 0 K", "program": "dft", "known_error": "In our tests of r²SCAN on three strongly magnetic metals, the net moment's fall with pressure was within 12% of the measured one in two of them, but three times too small in YFe₂, and in 29 crystals whose d ln m/d ln V was 1 or more, another meta-GGA found no magnetic order in half, and typically differed by a factor of two in the rest."}, "notes": ["The remaining notes are on the crystal's structure and ground state.", "r²SCAN puts the magnetic metals Cr, Fe and Co too low in energy beside many of their compounds, so one that has been made can seem unstable, most of all where that element is among its competing phases.", "r²SCAN can give a metal moments that are too large, or that the real one lacks, and can choose the wrong order."], "caution": "The crystal's structure or ground state is in some doubt; see the notes after the results.", "values": {"log_moment_slope_with_log_volume": 2.48, "hydrostatic_bulk_modulus_GPa": 118}, "structure": {"cell": {"a": 4.904, "b": 8.433, "c": 8.436}, "sites": [["Nb", "2a", 0, 0, 0], ["Fe", "4h", 0, 0.257, 0.5], ["Fe", "8k", 0.25, 0.25, 0.25], ["Al", "4g", 0, 0.3304, 0], ["Al", "4i", 0, 0, 0.3396], ["Al", "4j", 0.5, 0, 0.1757]], "relaxed_in": "r²SCAN", "starting_structure": "a calculated one from the Alexandria database"}, "ground_state": {"method": "r²SCAN", "program": "dft", "energy_above_hull_meV_per_atom": 33, "magnetic_order": "ferromagnetic", "kind_of_order_is_decided_in_this_method": false}, "notes_on_the_results": {"notes": ["With 2% less and more volume (steps of 0.02 in ln V), and the shape and atoms relaxed, in the same magnetic order, the pressure changes by +2.67 and −2.06 GPa, which is a bulk modulus of 118 GPa. Each 1% of volume changes a by 0.32%, b by 0.35% and c by 0.33%.", "The integral of the spin density's size, which is 1.16 μB per atom, changes by −4.02% when squeezed and by +5.90% when stretched, so d ln m/d ln V is 2.48. The net moment changes by −0.482 and +0.745 μB per formula unit.", "The remaining notes are on the crystal's structure and ground state.", "The magnetic order is undecided, since the lowest states are too close to rank with confidence."]}, "run_times": {"this_property": ["r²SCAN relaxation in a fixed cell, 8 runs (13 atoms, 500 k-points, spin-polarised): from 21 s (2 steps) to 54 s (4 steps) on 16 vCPUs (AMD EPYC), summing to 4.6 min."]}}